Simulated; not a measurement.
{"fragment": "SiH3N(CH3)2", "formula": "SiC2H9N", "face": "Mo₅Si₃(110)", "about": "Part of a network of reactions for the thermal atomic layer deposition of Mo5Si3 on itself. The slab was cut from the crystal at rev-vdW-DF2's lattice (a = 9.661, c = 4.905 Å), and is 6.8 Å thick, with its lowest 39% of atoms held and Si outermost. In rev-vdW-DF2 it had the lowest surface energy of 18 endings of 3 low-index faces that aren't polar, each in its smallest cell, at chemical potentials midway between those of the film's equilibria with its two neighbouring solids. In rev-vdW-DF2's tests of this slab with Cl, CO and an adatom, a finer k-mesh than the energies' moved an energy of adsorption by up to 0.01 eV (0.7%), a wider cell (where the site was the same) by 0.010 eV (0.5%), and more held layers by 0.11 eV (5.8%), where the percentages are of those energies' mean size.", "method": "Plane-wave PAW DFT. rev-vdW-DF2 made the structures and vibrations, from starts that learned potentials proposed, and r²SCAN+rVV10, optB88-vdW and RPBE are single points on those structures. optB88-vdW is close kin to rev-vdW-DF2, so their agreement shows little, and RPBE has no dispersion, so it binds large fragments too weakly. A star marks what is adsorbed. Each fragment is alone in its cell on a clean face, where a film that grows is crowded and rough. Energies are electronic, with no zero-point energy unless they say so. The slab is Mo30Si24, with its lowest 21 atoms held, in a cell of 1.01 nm² by 25 Å, with a dipole correction. Its k-mesh is 2×2 shifted for structures and 3×3 for energies, which are extrapolated from a Gaussian smearing of 0.2 eV. Each energy had a search for lower electronic states. rev-vdW-DF2's also tested for a magnet, and the other methods have spin only where it found one. Free molecules and solids were relaxed in rev-vdW-DF2 too, in cells and meshes of their own, and each method has one cutoff for them and the slab. Atoms count as bonded within 1.22 times the sum of their covalent radii plus 0.1 Å, and hollows of different stacking aren't told apart. Wavenumbers are with the slab held still, so by the reduced mass the stretch of a bond to one of its atoms is too low, by up to about half where that atom is much the lighter.", "search": "The learned potential PET-MAD relaxed 112 starts, which were made by bringing the free molecule down onto the face, and as that could put its centre on the slab, 48 more that were docked. It then tried 64 changes to the lowest. Another learned potential relaxed 144 more starts. DFT relaxed 5 of the proposed structures.", "known_errors": ["Against 9 binding energies of H, O and small molecules on Ru, Rh and Ir, derived from measurements, the mean absolute error was 0.33 eV (29% of the mean size) in rev-vdW-DF2, 0.49 (43%) in r²SCAN+rVV10, 0.33 (29%) in optB88-vdW and 0.29 (25%) in RPBE. In rev-vdW-DF2, all of them were too strong. RPBE's error is mostly that of NH₃ and two alkanes, which it binds too weakly or not at all. In rev-vdW-DF2, 7 differences between them of over 0.2 eV (0.61 on average) were 25% off, and 100% had the right sign. So rev-vdW-DF2 missed our pass mark (0.2 eV and 25%, with differences under 50% off and 85% right in sign). Trends between faces are barely tested. No measured case had a halogen, a precursor or a large ligand, or was on Mo or a compound.", "A random 75 early fragments were searched again, about three times as hard and from another seed. In rev-vdW-DF2 that found a state over 0.1 eV lower (3% of a mean formation energy) in 6 of them, by at most 0.8 eV. The larger ones among them had had about 50 to 65 starts on PET-MAD, where later ones have 112."], "first_starts_that_became_something_else_on_PET-MAD": {"SiH2N(CH3)2* + H*": 11}, "adsorption_energy_eV": {"reaction": "SiH3N(CH3)2(g) → SiH3N(CH3)2*", "rev-vdW-DF2": -1.5, "r²SCAN+rVV10": -1.64, "optB88-vdW": -1.41, "RPBE": -0.54, "range": "1.10 eV, 86% of their mean size (0.23 eV without RPBE)", "signs": "agree"}, "formation_energy_eV": {"reaction": "2 CH4(g) + NH3(g) + SiH4(g) → SiH3N(CH3)2* + 3 H2(g)", "rev-vdW-DF2": 0.13, "r²SCAN+rVV10": 0.21, "optB88-vdW": 0.17, "RPBE": 1.59, "range": "1.46 eV, 278% of their mean size (0.08 eV without RPBE)", "signs": "agree"}, "desorption": {"about": "Whole, by detailed balance with an ideal gas, assuming that every collision sticks with no barrier, on 15 sites a nm². It may react sooner. The adsorbate's atoms vibrate harmonically on a rigid slab, with imaginary modes and those under 50 cm⁻¹ raised to that, which understates the entropy of what is loosely bound.", "°C": [200, 300, 400], "rev-vdW-DF2_zero_point_change_on_adsorbing_eV": -0.01, "free_energy_of_adsorption_at_10_Pa_eV": {"rev-vdW-DF2": [-0.19, 0.08, 0.34], "r²SCAN+rVV10": [-0.34, -0.07, 0.2], "optB88-vdW": [-0.1, 0.17, 0.43], "RPBE": [0.77, 1.04, 1.3]}, "log10_rate_constant_per_s": {"rev-vdW-DF2": [1.9, 4.6, 6.5], "r²SCAN+rVV10": [0.4, 3.3, 5.4], "optB88-vdW": [2.9, 5.4, 7.1], "RPBE": [12.2, 13.1, 13.6], "range": [11.8, 9.8, 8.2], "range_without_RPBE": [2.5, 2.1, 1.7]}}, "in_rev-vdW-DF2": {"bonded": "Si to 2 Mo; H to 1 Mo (×2)", "bonds_to_the_slab_Å": {"Si10–Mo(s)": [2.52, 2.67], "H12–Mo(s)": [1.79], "H13–Mo(s)": [1.77]}, "own_bonds_Å": {"C1–N5": 1.46, "N5–C6": 1.45, "N5–Si10": 1.73, "Si10–H11": 1.5, "Si10–H12": 1.68, "Si10–H13": 1.77}, "bader_charge_e": -0.27, "bader_charges_e": {"C1": 0.34, "N5": -1.43, "C6": 0.34, "Si10": 2.05}, "work_function_eV": {"clean": 4.92, "with_it": 4.37}, "d_band_centre_of_the_bonded_atoms_when_clean_eV": -0.32, "largest_move_of_a_slab_atom_Å": 0.23, "wavenumbers_cm-1": "25 48 73 108 144 190 221 230 288 370 380 450 507 638 656 811 837 971 1049 1078 1122 1162 1188 1259 1392 1415 1417 1432 1443 1464 1604 1667 2111 2855 2870 2926 2935 2991 3007", "poses_and_their_eV_above_it_on_the_structures_mesh": [["Si to 2 Mo; H to 1 Mo (×2)", 0.0], ["Si to 2 Mo; H to 1 Mo (×2)", 0.04]], "structure_Å": "C1 0.00 0.00 3.81; H2 0.77 -0.78 3.90; H3 -0.01 0.58 4.75; H4 -0.99 -0.50 3.71; N5 0.28 0.87 2.68; C6 -0.67 1.96 2.55; H7 -1.70 1.60 2.31; H8 -0.73 2.52 3.50; H9 -0.37 2.66 1.76; Si10 1.20 0.23 1.36; H11 2.26 -0.57 2.05; H12 0.32 -1.13 0.91; H13 1.58 1.89 0.87; Mo(s) 1.87 1.36 -0.79; Mo(s) 0.01 -0.75 -0.81"}, "doubts": ["Some of these results are doubtful; see the notes after them."], "notes_on_the_results": {"doubts": ["In DFT 2 of its 5 starts didn't stay whole, and the lowest of those became SiH2N(CH3)2* + H*, so this minimum may be a high and short-lived one, whose energy is no guide to how strongly the face binds it."]}, "run_times": ["a search for a fragment's poses with the learned potential PET-MAD (67 atoms): 1,141 s on 16 vCPUs (Intel Xeon).", "relaxations with a learned potential, and not DFT (67 atoms): 20 s on one shared H100.", "rev-vdW-DF2 relaxation of a slab, 6 runs (54 to 67 atoms): 20 to 421 s each on 16 vCPUs (AMD EPYC, Intel Xeon).", "rev-vdW-DF2 single point on a slab, with a search for lower electronic states, 3 runs (54 to 67 atoms): 17 to 305 s each on 16 vCPUs (AMD EPYC, Intel Xeon).", "r²SCAN+rVV10 single point on a slab, with a search for lower electronic states, 2 runs (54 to 67 atoms): 51 to 189 s each on 16 vCPUs (AMD EPYC, Intel Xeon).", "optB88-vdW single point on a slab, with a search for lower electronic states, 2 runs (54 to 67 atoms): 41 to 124 s each on 16 vCPUs (Intel Xeon).", "RPBE single point on a slab, with a search for lower electronic states, 2 runs (54 to 67 atoms): 23 to 41 s each on 16 vCPUs (AMD EPYC, Intel Xeon).", "rev-vdW-DF2 force constants of an adsorbate by finite differences in the DFT code, 3 runs (67 atoms): 228 to 355 s each on 16 vCPUs (AMD EPYC)."]}